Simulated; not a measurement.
{"title": "Selective deposition: binding and first reactions of APTES [(3-aminopropyl)triethoxysilane] on bare Ru(0001)", "notation": "A star marks what is bound to the surface. OEt is ethoxo.", "series": [{"series": "Selective deposition: APTES [(3-aminopropyl)triethoxysilane] on each surface", "what_changes": "the surface"}, {"series": "Selective deposition: each inhibitor on bare Ru(0001)", "what_changes": "the inhibitor"}], "method": {"slab": "The slab was cut from the bulk crystal, with 4 atomic layers. The lowest 2 are held at the bulk's places. For this record DFT relaxed all but the 32 held atoms of the slab's 64 (Ru₆₄), in a periodic cell of 10.79 by 10.79 Å at 120° (1.01 nm²) that is 30 Å high.", "dft": "Plane-wave PAW DFT, with a cutoff of 540 eV (around which the plane waves fade out), a 3×3 mesh of k-points shifted from Γ by 0.5 and 0.5 of a step, Gaussian smearing of 0.2 eV and a dipole correction. Each gas is one molecule in a box, at the same cutoff. Structures were converged on r²SCAN+rVV10's own forces, to 0.03 eV/Å unless a doubt says otherwise, by our optimiser, in which a learned potential only chooses the next point. Each energy is then a single point with a search for lower electronic states, magnetic ones included. The values in optB88-vdW, rev-vdW-DF2 and RPBE are such single points on r²SCAN+rVV10's structures, and not those methods' own minima or saddles. RPBE has no dispersion term, so can put a state that dispersion binds, as it does a large adsorbed molecule, far too high.", "search_for_poses": "Poses of the whole molecule were proposed by the learned potential PET-MAD-S 1.6.0 and another learned potential, from 240 starts and by brief heating. DFT relaxed 7 of the lowest. The bound state is the lowest that stayed whole, of those and of the reactions' own starts, and a lower one may exist.", "search_for_reactions": "The sorts of reaction were chosen by rule, from the molecule's groups and the face's sites. Each was searched with the potential PET-MAD (PET-MAD-S 1.6, learned from r²SCAN without spin), with D3(BJ) added, from many docked starts at a few sites of each kind and from the lowest poses, by climbing from half-made bonds and by driving them. DFT followed the likeliest paths of the likeliest sorts, going by their tops and by how firmly their products are held. A product is its own path's, and a lower one may lie at another site. A saddle has a negative curvature in DFT, and was followed down on both sides. No barrier was searched for between the gas, the bound state and a path's own start. A lower path, or another reaction altogether, may exist.", "warnings": "The optimiser's points go through the program's interface for dynamics, which can warn of a trajectory's energy whenever the search jumps to an unrelated structure. A real change of electronic state at a given structure shows against its single point, and is then listed as a doubt.", "states": "All of these are r²SCAN+rVV10's, unless a key names another method. An atom's number is its place in the cell, and a bonded neighbour is any atom within about 1.3 times the sum of the covalent radii, which at a saddle can be a mere contact. Energies count from the surface before the step, with any arriving gas far away. An imaginary wavenumber is from DFT's curvature along a direction that the optimiser's model gave, so its size is a lower limit. Where a molecule has no bound empty level, its LUMO is a state of its box. A d band's centre is taken from 10 eV below the Fermi level to 5 eV above. The dipole is the whole cell's, and is positive where its positive end is on top. Lists of vibrations hold the other atoms still, and so can give a smaller imaginary one. Positions are those of the molecule and the atoms that hold it, with the vacuum along +z."}, "known_errors": ["This method's transition states missed our check against measurements: r²SCAN+rVV10 put 18 of 19, mostly of small molecules on silicon and metals, lower against the gas than experiments do, and was off by 0.38 eV on average (76% of their mean size, or 3.7 decades in a rate at 250 °C), and rev-vdW-DF2 by 0.30 eV (59%). A second check judged r²SCAN+rVV10's mean errors by pass marks that we fixed beforehand. Its measurements are mostly of small molecules, and its desorptions mostly of weakly bound ones, near 200 K. The 55 free-energy barriers to desorption from metals were 22% off, mostly too high, which passes, but is no better than guessing one value for all (rev-vdW-DF2 was 30% off, mostly too low, and misses). Without Au and Ag r²SCAN+rVV10's error is 32%, which would miss. The 31 on bare oxides and graphite were 18% off, which passes (rev-vdW-DF2 was 29% off, and misses). The 20 prefactors of desorption were 1.5 decades off, mostly too high, which only just passes, but is no better than guessing one value for all. The 16 free-energy barriers to a first reaction on metals were 26% off, mostly too low, which misses (rev-vdW-DF2 was 26% off, mostly too low, and misses). The 14 free-energy barriers to a layer's decomposition on metals were 51% off, mostly too high, which misses, and is no better than guessing one value for all (rev-vdW-DF2 was 50% off, and misses). The worst was four times too high, in a perfect layer that left its fragments no free site, and 3 more layers gave no value. The 10 chances that a precursor reacts at a collision were 4.2 decades off, too high in 8, which misses, and is no better than guessing one value for all (rev-vdW-DF2 was 4.0 decades off, too high in 8, and misses). About half of those references are our estimates from the dose that saturates a face, whereas the calculation is for its best site. The 12 chances that H₂ or CH₄ reacts at a collision with a metal were 1.6 decades off, too high in 12, which passes (rev-vdW-DF2 was 1.0 decades off, too high in 10, and passes). The 43 full layers' densities were 27% off, which misses. On metals the outcome was right for 42 of 43 molecules that react on heating, and 18 of 27 that leave whole, which misses. Another 5 of its slowest cases hadn't ended. No rate was checked for a precursor of Mo, Ru or Hf, on a native oxide, or for any precursor on a layer.", "In r²SCAN+rVV10, 39 bound states moved by 0.02 eV on average (1% of the binding), and by 0.2 eV at most. The tops of 34 fastest reactions moved by 0.11 eV (11% of the barrier): four were lower by 0.1 to 0.5 eV, and three were higher, the worst by 0.8 and 1.2 eV. Once a slower reaction's top fell by 0.5 eV, which made it the fastest. Both searches share their potentials and their rules for sites, so they can miss the same path.", "Outside the rates, energies are electronic ones, extrapolated to no smearing, with no zero-point, thermal or entropy terms and no spin–orbit coupling. They hold for this slab and coverage, and the slab's size wasn't varied for this case.", "The face is one ideal slab, without steps, defects or impurities other than any that its description names, and it carries one such molecule in each cell.", "These are calculated steps on ideal slabs, and no forecast of whether or where a film grows, even where the methods agree. A rule that we built on such steps called 22 of 50 published cases of selective deposition rightly (44%), where always saying “no selectivity” gets 25."], "doubts": ["Some of these results are doubtful; see the notes after them."], "binding": {"value": {"quantity": "adsorption energy, which is negative where it binds. With its sign turned it's the barrier to desorption, if none lies in the way of adsorption", "eV": {"r²SCAN+rVV10": -2.63, "optB88-vdW": -2.25, "rev-vdW-DF2": -2.12, "RPBE": 0.65}, "agreement": "The slab's 3 methods with dispersion agree on the sign, and span 0.51 eV, or 19% of r²SCAN+rVV10's value. RPBE, without dispersion, has the opposite sign to r²SCAN+rVV10."}, "relaxed_poses_above_the_lowest_in_r²SCAN+rVV10_eV": "0.00, 0.04, 0.07, 0.08, 0.12, 0.12, 0.12. These are the relaxations' own energies, before any search for a lower magnetic state.", "held_by": "1 bond between its N and the face's Ru and 1 bond between its O and the face's Ru", "shortest_distances_Å": {"its N to the face's Ru": 2.25, "its O to the face's Ru": 2.33}, "states": {"the surface alone": {"bonded_neighbours_Å": {"Ru49": "9 Ru at 2.57 to 2.70", "Ru59": "9 Ru at 2.57 to 2.70"}, "bader_charges_e": {"Ru49": -0.06, "Ru59": -0.06}, "work_function_eV": 5.15, "d_band_centres_from_the_fermi_level_eV": {"Ru49": -1.65, "Ru59": -1.65}, "dipole_e_Å": 0.02}, "the free molecule": {"bonded_neighbours_Å": {"N65": "H80 1.01, H79 1.01, C66 1.47", "Si69": "O70 1.63, O73 1.63, O76 1.64, C68 1.86", "O73": "C74 1.43, Si69 1.63"}, "bader_charges_e": {"N65": -1.04, "Si69": 3.22, "O73": -1.41}, "homo_lumo_gap_eV": {"r²SCAN+rVV10": 5.48}}, "the bound molecule": {"bonded_neighbours_Å": {"Ru49": "N65 2.25, 9 Ru at 2.63 to 2.74", "Ru59": "O73 2.33, 9 Ru at 2.60 to 2.76", "N65": "H80 1.02, H79 1.02, C66 1.48, Ru49 2.25", "Si69": "O70 1.64, O73 1.65, O76 1.66, C68 1.87", "O73": "C74 1.45, Si69 1.65, Ru59 2.33"}, "bader_charges_e": {"Ru49": 0.1, "Ru59": 0.07, "N65": -1.05, "Si69": 3.21, "O73": -1.41, "sum over the atoms from the gas": -0.05}, "work_function_eV": 2.53, "dipole_e_Å": 1.46}}, "vibrations": {"method": "r²SCAN+rVV10, harmonic, with imaginary wavenumbers written as negative", "moving_atoms": "C9H23NO3Si", "zero_point_energy_less_the_reactants_eV": -0.06, "wavenumbers_per_cm": [3503, 3423, 3109, 3106, 3086, 3083, 3066, 3051, 3046, 3026, 3020, 3011, 3004, 2995, 2982, 2974, 2969, 2968, 2950, 2881, 2879, 2827, 2760, 1609, 1516, 1492, 1483, 1478, 1477, 1475, 1465, 1460, 1452, 1451, 1433, 1411, 1403, 1390, 1388, 1386, 1384, 1367, 1366, 1328, 1312, 1308, 1288, 1285, 1259, 1228, 1175, 1172, 1164, 1156, 1146, 1129, 1111, 1102, 1101, 1055, 1042, 1024, 1018, 989, 971, 951, 940, 940, 926, 812, 796, 790, 780, 770, 749, 738, 655, 621, 530, 455, 448, 427, 410, 386, 373, 336, 303, 281, 268, 262, 253, 237, 228, 220, 202, 194, 182, 168, 136, 128, 109, 98, 90, 85, 72, 71, 57, 51, 42, 38, -23]}, "positions_Å": "Ru49 1.34 0.75 12.38; Ru59 -1.39 -3.89 12.35; N65 1.33 0.52 14.62; C66 1.76 -0.75 15.26; C67 0.63 -1.76 15.34; C68 1.12 -3.21 15.43; Si69 -0.23 -4.50 15.44; O70 -0.69 -4.81 16.98; C71 0.05 -4.59 18.17; C72 -0.59 -5.37 19.29; O73 -1.58 -3.94 14.68; C74 -2.86 -3.77 15.33; C75 -3.00 -2.38 15.89; O76 0.16 -5.95 14.75; C77 0.57 -7.09 15.54; C78 -0.61 -7.97 15.88; H79 0.39 0.78 14.92; H80 1.95 1.29 14.90; H81 2.59 -1.15 14.66; H82 2.17 -0.55 16.26; H83 -0.04 -1.52 16.18; H84 -0.02 -1.66 14.44; H85 1.74 -3.36 16.32; H86 1.82 -3.40 14.59; H87 1.09 -4.90 18.04; H88 0.06 -3.51 18.40; H89 -0.58 -6.44 19.06; H90 -1.62 -5.06 19.43; H91 -0.05 -5.21 20.23; H92 -2.97 -4.54 16.10; H93 -3.63 -3.96 14.56; H94 -2.83 -1.64 15.11; H95 -2.30 -2.21 16.71; H96 -4.02 -2.24 16.27; H97 1.30 -7.63 14.92; H98 1.08 -6.74 16.44; H99 -1.35 -7.42 16.46; H100 -0.27 -8.84 16.44; H101 -1.07 -8.33 14.95"}, "reactions": [{"sort": "scission of one of its C–H bonds", "equation": "APTES → C₉H₂₂NO₃Si* + H*, by C–H scission", "reacting_bonds": {"where_the_path's_search_began": "at a C bonded to one C, two H and one Si, over one Ru atom", "bonds_to_break": ["C68–H85"], "pairs_that_the_search_drew_together": ["H85–Ru49", "C68–Ru49"]}, "outcome": "One saddle was found on the path. The product has a lower form, which a learned potential found and DFT relaxed, and the way to it wasn't calculated. The reaction energy is that form's.", "doubts": ["Some of these results are doubtful; see the notes after them."], "values": [{"quantity": "barrier, from the bound molecule to the highest saddle", "eV": {"r²SCAN+rVV10": 0.39, "optB88-vdW": 0.57, "rev-vdW-DF2": 0.44, "RPBE": 0.69}, "agreement": "The slab's 3 methods with dispersion span 0.18 eV, or 46% of r²SCAN+rVV10's value."}, {"quantity": "energy of the highest saddle, from the reactants apart", "eV": {"r²SCAN+rVV10": -2.24, "optB88-vdW": -1.68, "rev-vdW-DF2": -1.68, "RPBE": 1.34}, "agreement": "The slab's 3 methods with dispersion agree on the sign, and span 0.56 eV, or 25% of r²SCAN+rVV10's value. RPBE, without dispersion, has the opposite sign to r²SCAN+rVV10."}, {"quantity": "reaction energy with all the products on the surface, from the reactants apart", "eV": {"r²SCAN+rVV10": -3.3, "optB88-vdW": -2.67, "rev-vdW-DF2": -2.68, "RPBE": 0.43}, "agreement": "The slab's 3 methods with dispersion agree on the sign, and span 0.63 eV, or 19% of r²SCAN+rVV10's value. RPBE, without dispersion, has the opposite sign to r²SCAN+rVV10."}], "states": [{"state": "the path's start", "is": "a minimum", "energy_eV": -2.56, "lengths_Å": {"C68–H85": 1.11, "H85–Ru49": 2.37, "C68–Ru49": 3.29}, "bonded_neighbours_Å": {"Ru49": "9 Ru at 2.56 to 2.74", "C68": "H86 1.10, H85 1.11, C67 1.54, Si69 1.85", "H85": "C68 1.11"}, "bader_charges_e": {"Ru49": -0.08, "C68": -0.78, "H85": 0.02, "sum over the atoms from the gas": -0.02}, "work_function_eV": 2.58, "dipole_e_Å": 1.44, "other_bonds_since_the_reactants": "Ru50–O70, Ru52–N65 and Ru61–O73 formed"}, {"state": "the saddle", "is": "a saddle", "energy_eV": -2.24, "lengths_Å": {"C68–H85": 1.43, "H85–Ru49": 1.72, "C68–Ru49": 2.38}, "imaginary_wavenumber_per_cm": 806, "bonded_neighbours_Å": {"Ru49": "H85 1.72, C68 2.38, 9 Ru at 2.64 to 2.76", "C68": "H86 1.10, C67 1.53, Si69 1.83, Ru49 2.38", "H85": "Ru49 1.72"}, "bader_charges_e": {"Ru49": 0.03, "C68": -0.96, "H85": -0.03, "sum over the atoms from the gas": -0.22}, "work_function_eV": 2.74, "dipole_e_Å": 1.34, "other_bonds_since_the_reactants": "Ru50–O70, Ru52–N65 and Ru61–O73 formed"}, {"state": "the path's end", "is": "a minimum", "energy_eV": -2.67, "lengths_Å": {"C68–H85": 2.2, "H85–Ru49": 1.94, "C68–Ru49": 2.23}, "bonded_neighbours_Å": {"Ru49": "H85 1.94, C68 2.23, 9 Ru at 2.66 to 2.81", "C68": "H86 1.10, C67 1.52, Si69 1.80, Ru49 2.23", "H85": "Ru53 1.75, Ru54 1.82, Ru49 1.94"}, "bader_charges_e": {"Ru49": 0.15, "C68": -1.03, "H85": -0.23, "sum over the atoms from the gas": -0.55}, "work_function_eV": 2.89, "dipole_e_Å": 1.26, "other_bonds_since_the_reactants": "Ru50–O70, Ru52–N65, Ru53–H85, Ru54–H85 and Ru61–O73 formed"}, {"state": "the settled product", "bonded_neighbours_Å": {"Ru49": "C68 2.16, 9 Ru at 2.58 to 2.77", "C68": "H86 1.13, C67 1.53, Si69 1.83, Ru49 2.16", "H85": "Ru59 1.88, Ru54 1.90, Ru55 1.91"}, "bader_charges_e": {"Ru49": 0.08, "C68": -1.03, "H85": -0.31}, "work_function_eV": 2.89, "dipole_e_Å": 1.26}], "vibrations_at_its_top": {"method": "r²SCAN+rVV10, harmonic, with imaginary wavenumbers written as negative", "moving_atoms": "C9H23NO3RuSi", "zero_point_energy_less_the_reactants_eV": -0.16, "wavenumbers_per_cm": [3447, 3343, 3109, 3102, 3094, 3090, 3080, 3059, 3053, 3036, 3030, 3024, 3019, 3011, 2990, 2976, 2972, 2958, 2956, 2953, 2923, 2915, 1627, 1599, 1516, 1490, 1485, 1477, 1475, 1471, 1464, 1462, 1459, 1456, 1447, 1408, 1406, 1397, 1390, 1385, 1374, 1370, 1362, 1314, 1311, 1308, 1300, 1288, 1231, 1180, 1168, 1164, 1155, 1128, 1123, 1107, 1103, 1097, 1084, 1066, 1051, 1028, 1019, 975, 958, 942, 932, 930, 847, 814, 788, 778, 761, 747, 722, 641, 616, 564, 474, 460, 455, 436, 397, 376, 369, 340, 331, 302, 275, 262, 239, 229, 203, 193, 187, 182, 180, 174, 166, 159, 148, 144, 131, 121, 113, 93, 81, 76, 58, 47, 43, 35, 30, -810]}, "positions_Å": {"the saddle": "Ru49 1.35 0.79 12.41; Ru50 -0.02 3.17 12.33; Ru52 2.69 -1.59 12.35; Ru61 -1.38 0.75 12.34; N65 2.66 -2.00 14.53; C66 1.85 -1.26 15.50; C67 2.37 0.16 15.65; C68 1.72 1.19 14.73; Si69 -0.01 1.65 15.12; O70 -0.20 3.20 14.57; C71 -0.54 4.35 15.37; C72 0.68 5.12 15.78; O73 -1.27 0.72 14.60; C74 -2.44 0.38 15.41; C75 -2.28 -0.99 16.00; O76 -0.29 1.66 16.75; C77 0.52 2.19 17.78; C78 0.53 1.23 18.95; H79 2.38 -2.99 14.52; H80 3.64 -1.98 14.80; H81 0.81 -1.27 15.15; H82 1.88 -1.78 16.47; H83 2.24 0.47 16.69; H84 3.45 0.15 15.47; H85 2.57 1.09 13.59; H86 2.22 2.16 14.91; H87 -1.19 4.96 14.72; H88 -1.14 4.01 16.22; H89 1.22 5.49 14.90; H90 1.37 4.50 16.37; H91 0.39 5.98 16.38; H92 -3.29 0.43 14.73; H93 -2.56 1.15 16.18; H94 -1.43 -1.02 16.69; H95 -2.13 -1.73 15.21; H96 -3.18 -1.26 16.55; H97 1.54 2.37 17.42; H98 0.11 3.16 18.09; H99 -0.49 1.06 19.31; H100 1.12 1.64 19.78; H101 0.96 0.27 18.67", "the settled product": "Ru49 1.38 0.81 12.34; Ru50 -0.04 3.18 12.33; Ru52 2.69 -1.57 12.34; Ru54 2.73 3.08 12.34; Ru55 1.34 5.50 12.31; Ru59 -1.32 -3.86 12.33; Ru61 -1.35 0.76 12.34; N65 2.78 -1.85 14.52; C66 2.22 -0.88 15.48; C67 2.76 0.52 15.22; C68 1.83 1.39 14.37; Si69 0.17 1.71 15.06; O70 -0.15 3.28 14.60; C71 -0.86 4.25 15.40; C72 0.08 5.32 15.88; O73 -1.11 0.76 14.60; C74 -2.24 0.42 15.46; C75 -2.12 -1.00 15.94; O76 0.06 1.61 16.70; C77 0.91 2.28 17.62; C78 1.34 1.32 18.71; H79 2.33 -2.76 14.64; H80 3.77 -1.99 14.69; H81 1.13 -0.92 15.38; H82 2.47 -1.21 16.50; H83 2.94 1.00 16.19; H84 3.76 0.43 14.76; H85 2.71 4.69 13.36; H86 2.27 2.43 14.38; H87 -1.64 4.66 14.75; H88 -1.35 3.73 16.23; H89 0.52 5.86 15.03; H90 0.90 4.91 16.47; H91 -0.46 6.04 16.51; H92 -3.13 0.56 14.83; H93 -2.28 1.13 16.28; H94 -1.24 -1.12 16.57; H95 -2.05 -1.69 15.09; H96 -3.01 -1.27 16.52; H97 1.79 2.69 17.10; H98 0.37 3.12 18.05; H99 0.46 0.92 19.23; H100 1.97 1.83 19.45; H101 1.90 0.49 18.30"}, "notes_on_the_results": {"doubts": ["In the saddle the molecule comes within 2.3 Å of its periodic image, so the values are those of a crowded layer."]}}, {"sort": "scission of its Si–OEt bond", "equation": "APTES → Si(OEt)₂(C₃H₈N)* + OEt*", "reacting_bonds": {"where_the_path's_search_began": "with the molecule's Si brought to a Ru atom bonded to nine Ru, and its O to a Ru atom bonded to nine Ru", "bonds_to_break": ["Si69–O70"], "pairs_that_the_search_drew_together": ["Si69–Ru55", "O70–Ru51"]}, "outcome": "One saddle was found on the path.", "doubts": ["Some of these results are doubtful; see the notes after them."], "values": [{"quantity": "barrier, from the bound molecule to the highest saddle", "eV": {"r²SCAN+rVV10": 0.09, "optB88-vdW": 0.2, "rev-vdW-DF2": 0.1, "RPBE": 0.83}, "agreement": "The slab's 3 methods with dispersion span 0.11 eV, about a value near zero."}, {"quantity": "energy of the highest saddle, from the reactants apart", "eV": {"r²SCAN+rVV10": -2.54, "optB88-vdW": -2.05, "rev-vdW-DF2": -2.02, "RPBE": 1.48}, "agreement": "The slab's 3 methods with dispersion agree on the sign, and span 0.52 eV, or 20% of r²SCAN+rVV10's value. RPBE, without dispersion, has the opposite sign to r²SCAN+rVV10."}, {"quantity": "reaction energy with all the products on the surface, from the reactants apart", "eV": {"r²SCAN+rVV10": -3.08, "optB88-vdW": -2.59, "rev-vdW-DF2": -2.53, "RPBE": 0.71}, "agreement": "The slab's 3 methods with dispersion agree on the sign, and span 0.55 eV, or 18% of r²SCAN+rVV10's value. RPBE, without dispersion, has the opposite sign to r²SCAN+rVV10."}], "states": [{"state": "the saddle", "is": "a saddle", "energy_eV": -2.54, "lengths_Å": {"Si69–O70": 2.13, "Si69–Ru55": 2.36, "O70–Ru51": 2.08}, "imaginary_wavenumber_per_cm": 76, "bonded_neighbours_Å": {"Ru51": "O70 2.08, 9 Ru at 2.58 to 2.73", "Ru55": "Si69 2.36, 9 Ru at 2.54 to 2.75", "Si69": "O76 1.73, O73 1.84, O70 2.13, C68 1.93, Ru55 2.36", "O70": "C71 1.41, Ru51 2.08, Si69 2.13"}, "bader_charges_e": {"Ru51": 0.23, "Ru55": -0.29, "Si69": 2.43, "O70": -1.18, "sum over the atoms from the gas": -0.44}, "work_function_eV": 3.15, "dipole_e_Å": 1.11, "other_bonds_since_the_reactants": "Ru50–O76, Ru54–O73 and Ru57–N65 formed"}, {"state": "the path's end", "is": "a minimum", "energy_eV": -3.08, "lengths_Å": {"Si69–O70": 3.8, "Si69–Ru55": 2.32, "O70–Ru51": 2.15}, "bonded_neighbours_Å": {"Ru51": "O70 2.15, 9 Ru at 2.57 to 2.77", "Ru55": "Si69 2.32, 9 Ru at 2.57 to 2.77", "Si69": "O73 1.69, O76 1.71, C68 1.91, Ru55 2.32", "O70": "C71 1.41, Ru51 2.15, Ru52 2.16"}, "bader_charges_e": {"Ru51": 0.18, "Ru55": -0.4, "Si69": 2.43, "O70": -1.09, "sum over the atoms from the gas": -0.45}, "work_function_eV": 3.16, "dipole_e_Å": 1.1, "other_bonds_since_the_reactants": "Ru50–O76, Ru52–O70 and Ru57–N65 formed"}], "notes_on_the_results": {"doubts": ["In the saddle the molecule comes within 2.2 Å of its periodic image, so the values are those of a crowded layer."]}}], "other_sorts_that_were_searched": [{"sort": "scission of its N–H bond", "equation": "APTES → C₉H₂₂NO₃Si* + H*, by N–H scission", "outcome": "The potential ranked it behind those above, so DFT didn't follow it."}], "rates": {"about": "Rates are by transition-state theory, from each named method's energies on r²SCAN+rVV10's structures, with a value for each temperature. The spread is the range of the methods' logarithms. rev-vdW-DF2 and optB88-vdW are close kin, so their agreement shows little. Gases are ideal, with their translation, rigid rotation, symmetry number and spin. Calculated vibrations are r²SCAN+rVV10's harmonic ones, of the whole molecule and of the surface's light atoms that it engages. A small imaginary one counts as real, and any under 50 cm⁻¹ is raised to that. Estimated vibrations come from a rule of ours, which turns a gas's rigid motions into soft vibrations and is fitted to calculated ones, so their prefactors are only typical ones. On 919 calculated states, most of them outside that fit, it misses the free energy's thermal part by 12% on average (about 13-fold in a rate at 280 °C), and by far more with bulky ligands, so it's shifted to match a like calculated state where there is one. Every site is taken to cover 0.2 nm², to match the calculated one, to ignore its neighbours and to trap each molecule that strikes it while it's empty. Desorption follows from that by detailed balance. “At once” marks a constant over kT/h, about 10¹³ s⁻¹, where this theory fails and no spread is given. A reaction's rate is how fast an unreacted site is converted for good, if that were its only reaction. A product can fall back until its by-product leaves, or until a further step uses it up, which is assumed to take a second. Only the time that a site spends unreacted is counted, so a rate can exceed that step's. An H atom that splits off an arriving molecule on a metal is assumed not to return. The rate includes the wait for a molecule, so it can't exceed the collisions, and methods that all reach that limit may still differ on the barrier. Tunnelling, other conformers and a weakly bound molecule's free gliding are left out, so the spread isn't the whole error. These are single steps on an ideal face, and not rates of growth.", "celsius": [150, 250, 350, 450], "gas_pressure_Pa": 10, "log10_collisions_with_a_site_per_second": [4.2, 4.2, 4.2, 4.1], "the_whole_molecule": {"vibrations": "calculated", "entropy_of_adsorption_J_per_mol_K_at_250_C_and_1_bar": -242, "desorption": {"log10_prefactor_per_second_at_250_C": 20.6, "arrhenius_activation_energy_eV_at_250_C": {"r²SCAN+rVV10": 2.63, "rev-vdW-DF2": 2.12, "optB88-vdW": 2.25}, "log10_rate_constant_per_second": {"r²SCAN+rVV10": [-10.8, -4.7, -0.7, 2.2], "rev-vdW-DF2": [-4.7, 0.2, 3.4, 5.8], "optB88-vdW": [-6.2, -1.0, 2.4, 4.9], "spread": [6.1, 4.9, 4.1, 3.6]}}, "log10_share_of_sites_taken_if_it_did_not_react": {"r²SCAN+rVV10": [0.0, 0.0, 0.0, 0.0], "rev-vdW-DF2": [0.0, 0.0, -0.1, -1.7], "optB88-vdW": [0.0, 0.0, 0.0, -0.8], "spread": [0.0, 0.0, 0.1, 1.7]}}, "reactions": [{"equation": "APTES → C₉H₂₂NO₃Si* + H*, by C–H scission", "vibrations": "calculated and estimated", "over_its_transition_state_from_the_bound_molecule": {"log10_prefactor_per_second_at_250_C": 12.6, "arrhenius_activation_energy_eV_at_250_C": {"r²SCAN+rVV10": 0.3, "rev-vdW-DF2": 0.36, "optB88-vdW": 0.48}, "log10_rate_constant_per_second": {"r²SCAN+rVV10": [9.0, 9.7, 10.2, 10.5], "rev-vdW-DF2": [8.4, 9.2, 9.7, 10.1], "optB88-vdW": [6.9, 8.0, 8.7, 9.3], "spread": [2.1, 1.7, 1.5, 1.2]}}, "log10_reverse_rate_constant_per_second": {"r²SCAN+rVV10": [-0.3, 2.1, 3.8, 5.0], "rev-vdW-DF2": [0.3, 2.7, 4.3, 5.4], "optB88-vdW": [0.4, 2.8, 4.3, 5.5], "spread": [0.7, 0.7, 0.5, 0.5]}, "log10_chance_that_a_colliding_molecule_reacts_before_it_leaves": {"r²SCAN+rVV10": [0.0, 0.0, 0.0, 0.0], "rev-vdW-DF2": [0.0, 0.0, 0.0, 0.0], "optB88-vdW": [0.0, 0.0, 0.0, 0.0], "spread": [0.0, 0.0, 0.0, 0.0]}, "log10_rate_per_site_per_second_if_it_were_the_only_reaction": {"r²SCAN+rVV10": [4.2, 4.2, 4.2, 4.1], "rev-vdW-DF2": [4.2, 4.2, 4.2, 4.1], "optB88-vdW": [4.2, 4.2, 4.2, 4.1], "spread": [0.0, 0.0, 0.0, 0.0]}}, {"equation": "APTES → Si(OEt)₂(C₃H₈N)* + OEt*", "note": "By r²SCAN+rVV10 at 450 °C its product mostly falls back, so its rate rests on the assumed further step, and would be higher if that is quicker, as when its parts move apart on the metal or one of them desorbs.", "vibrations": "calculated", "over_its_transition_state_from_the_bound_molecule": {"log10_prefactor_per_second_at_250_C": 10.8, "log10_rate_constant_per_second": {"r²SCAN+rVV10": [10.6, 10.6, 10.6, 10.7], "rev-vdW-DF2": [10.5, 10.5, 10.6, 10.6], "optB88-vdW": [9.2, 9.5, 9.7, 9.9], "spread": [1.4, 1.1, 0.9, 0.8]}}, "log10_rate_per_site_per_second_if_it_were_the_only_reaction": {"r²SCAN+rVV10": [4.2, 4.1, 3.9, 3.5], "rev-vdW-DF2": [4.2, 4.0, 3.6, 1.7], "optB88-vdW": [4.2, 3.8, 3.3, 2.0], "spread": [0.0, 0.3, 0.6, 1.8]}}]}, "notes_on_the_results": {"doubts": ["The bound molecule comes within 2.4 Å of its periodic image, so its energy includes that contact."]}, "run_times": ["placing of the adsorbate's starts, by geometry alone: 7 s on 4 vCPUs (AMD EPYC).", "relaxations with a learned potential, and not DFT, 2 runs (101 atoms): 3 to 30 s each on one shared H100.", "anneals by molecular dynamics, and relaxations with a learned potential, and not DFT, 3 runs (101 atoms): 25 to 79 s each on one shared H100.", "search for poses with the learned potential PET-MAD-S 1.6.0 and D3 (101 atoms): 1,490 s on 16 vCPUs (AMD EPYC).", "r²SCAN+rVV10 relaxation, with the learned potential PET-MAD choosing the steps, 10 runs (64 to 101 atoms): 83 to 1,075 s each on 16 vCPUs (AMD EPYC, Intel Xeon).", "r²SCAN+rVV10 single point, with a search for lower electronic states, 11 runs (64 to 101 atoms): 583 to 3,229 s each on 16 vCPUs (AMD EPYC, Intel Xeon).", "r²SCAN+rVV10 relaxation of a molecule in the DFT code, with the learned potential PET-MAD choosing the steps (37 atoms): 35 s on 16 vCPUs (AMD EPYC).", "r²SCAN+rVV10 single point of a molecule in the DFT code, with a search for lower electronic states (37 atoms): 33 s on 16 vCPUs (AMD EPYC).", "search for the step's paths with the learned potential PET-MAD and D3(BJ), 3 runs (101 atoms): 1,549 to 4,224 s each on 16 vCPUs (AMD EPYC, Intel Xeon).", "r²SCAN+rVV10 search for saddles and their ends in the DFT code, with the learned potential PET-MAD choosing the steps, 2 runs (101 atoms): 1,070 to 3,220 s each on 32 vCPUs (AMD EPYC, Intel Xeon).", "rev-vdW-DF2 single point of a molecule in the DFT code, with a search for lower electronic states (37 atoms): 23 s on 16 vCPUs (AMD EPYC).", "optB88-vdW single point of a molecule in the DFT code, with a search for lower electronic states (37 atoms): 25 s on 16 vCPUs (AMD EPYC).", "RPBE single point of a molecule in the DFT code, with a search for lower electronic states (37 atoms): 61 s on 16 vCPUs (Intel Xeon).", "rev-vdW-DF2 single point, with a search for lower electronic states, 3 runs (64 to 101 atoms): 313 to 1,108 s each on 16 vCPUs (AMD EPYC, Intel Xeon).", "optB88-vdW single point, with a search for lower electronic states, 3 runs (64 to 101 atoms): 342 to 782 s each on 16 vCPUs (AMD EPYC, Intel Xeon).", "RPBE single point, with a search for lower electronic states, 3 runs (64 to 101 atoms): 231 to 1,532 s each on 16 vCPUs (AMD EPYC, Intel Xeon).", "rev-vdW-DF2 single points on 3 structures in the DFT code, with a search for lower electronic states, 2 runs (101 atoms): 1,096 to 1,214 s each on 16 vCPUs (AMD EPYC).", "optB88-vdW single points on 3 structures in the DFT code, with a search for lower electronic states, 2 runs (101 atoms): 3,706 to 3,933 s each on 16 vCPUs (Intel Xeon).", "RPBE single points on 3 structures in the DFT code, with a search for lower electronic states, 2 runs (101 atoms): 1,079 to 2,151 s each on 16 vCPUs (AMD EPYC, Intel Xeon).", "r²SCAN+rVV10 force constants by finite differences in the DFT code, 14 runs (37 to 101 atoms): 210 to 7,378 s each on 16 vCPUs (AMD EPYC, Intel Xeon)."]}